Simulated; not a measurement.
{"formula": "In6MoO12", "space_group": "R-3", "property": "point defect", "of": {"defect": "Mg on In's site"}, "method": {"name": "HSE06 supercell at one k-point, with the atoms held where r²SCAN left them after a search in PBEsol, and corrected for its size", "program": "VASP 6.6.1, with our DFT code for the band gap and the permittivities, and pydefect 0.10.1 for the correction", "known_error": "Only two deep acceptors' levels were checked, which were 0.06 and 0.13 eV deeper than measured; it binds localised holes less deeply than our study in r²SCAN, by up to 2 eV in the widest gaps."}, "notes": ["Charges from +1 to −1 were calculated, in a supercell of 76 atoms whose images lie 9.5 Å apart. There, at one mean-value k-point, away from Γ, VASP relaxed nine defect structures with PBEsol, and then, with r²SCAN, the best at each charge that the defect held. A relaxation stops, often at its first step in the second functional, once it is predicted to gain under 4 meV more in the first or 8 meV in the second, and that gain is counted. One that runs out of steps may have up to 50 meV left. The size correction (after Kumagai and Oba) uses a static permittivity of 21 to 99 by axis.", "This Mg has no valence electron left to give once the defect's charge is −1, so at +1 the further holes are on the host's atoms. Only the nearest neighbours are listed, so longer bonds may be left out.", "In such a compound of Mo, HSE06's gap may be too wide as well as too narrow, and the levels' depths err with it.", "The remaining notes are on the crystal's structure and ground state.", "The gap in r²SCAN is typically 20 to 30% too narrow, by our tests."], "caution": "Some of these results are doubtful; see the notes after them.", "values": {"host_band_gap_eV": 3.67, "stable_charges": null, "transition_levels": [{"charges": "+1/0", "above_valence_band_eV": null, "below_conduction_band_eV": null}, {"charges": "0/-1", "above_valence_band_eV": null, "below_conduction_band_eV": null}]}, "structure": {"cell": {"a": 9.508, "c": 8.951}, "sites": [["In", "18f", 0.0336, 0.2497, 0.6445], ["Mo", "3a", 0, 0, 0], ["O", "18f", 0.0172, 0.1768, 0.8814], ["O", "18f", 0.0195, 0.2187, 0.3946]], "relaxed_in": "r²SCAN", "starting_structure": "a calculated one from the Alexandria database"}, "ground_state": {"method": "r²SCAN", "program": "our DFT code", "energy_above_hull_meV_per_atom": 32, "magnetic_order": "none"}, "notes_on_the_results": {"notes": ["VASP then ran HSE06 on three of the defect's structures and on the perfect cell, with the atoms held. Those are the states that were stable in r²SCAN or might become so, and the hybrid hasn't tested any other charge. The valence-band top is the perfect cell's highest level, moved by r²SCAN's step from its k-point to the true top, and the gap of 3.7 eV is HSE06's by our DFT code.", "The study in r²SCAN has these doubts. A hole traps itself beside it by 0.89 eV, and in the perfect crystal by 0.85 eV, so the defect hardly binds it, and the energy and levels at a charge of 0 aren't counted. The hybrid ran only on its structures, so a level beside a charge of 0 isn't settled here either.", "As the Fermi level rises through the gap, the defect's charge seems to go from +1 to 0, then −1. (+1/0) isn't settled, and came out 0.77 eV above the valence-band top and 2.90 eV below the conduction-band bottom. (0/−1) isn't settled, and came out 0.91 eV above the valence-band top and 2.76 eV below the conduction-band bottom.", "Counting from the valence-band top, the study from r²SCAN's energies, in the same gap, has (+1/0) unsettled at 0.66 eV; (0/−1) at 0.89 eV. That study's energy at a charge of 0 isn't plain r²SCAN's, whose self-interaction tends to spread a carrier. The trapped hole's energy is taken from its orbital, as calculated in the same structure without that carrier. Not all of that study's levels are settled.", "At a charge of −1, it has 5 O at 2.01 to 2.15 Å, where In had 6 O at 2.07 to 2.29 Å (of which 1 O is now 2.57 Å away). At a charge of 0, with one unpaired electron and 64% of the atoms' spin on one O, it has 5 O at 1.99 to 2.14 Å, where In had 6 O at 2.07 to 2.29 Å (of which 1 O is now 2.86 Å away), and lies 0.3 Å off the site. At a charge of +1, it has 6 O at 1.95 to 2.40 Å, where In had 6 O at 2.07 to 2.29 Å, and lies 0.3 Å off the site, and two O have formed a bond of 1.56 Å.", "At a charge of +1, HSE06 leaves a force of 1.0 eV/Å, net of any in the perfect cell, on an atom, so that state might gain up to some tenths of an eV by relaxing. With self-interaction taken out, the study in r²SCAN traps a hole 0.89 eV from the valence-band top, at a charge of 0. Methods can differ by half an eV or more on such a carrier, even on one structure."]}, "run_times": {"this_property": ["Our DFT code, r²SCAN single point (19 atoms, 54 k-points): 9 s on 4 vCPUs (Intel Xeon 6975P-C).", "Our DFT code, HSE06 single point with band energies (19 atoms, 54 k-points, bands at 3 k-points): 57 s on 16 vCPUs (AMD EPYC).", "Our DFT code, r²SCAN single point with band energies (19 atoms, 100 k-points, bands at 4 k-points): 5 s on 16 vCPUs (Intel Xeon).", "Our DFT code, r²SCAN DFPT Γ-point phonons, permittivity and Born charges with their ground state (19 atoms, 81 k-points, further k-points of its own for the field's response): 62 s on 16 vCPUs (AMD EPYC).", "Our DFT code, r²SCAN DFPT Γ-point phonons with their ground state (19 atoms, 275 k-points): 84 s on 16 vCPUs (AMD EPYC).", "pydefect, finite-size charge corrections, 19 runs: 2 to 4 s each on 4 vCPUs, summing to 47 s.", "Its runs, timed or not, include those on the perfect crystal, and the semilocal search for the defect's structures."]}}